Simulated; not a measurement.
{"formula": "La2AgAu4Si3", "space_group": "P-4m2", "property": "relaxed structure and formation energy", "method": {"name": "r²SCAN", "program": "our DFT code", "known_error": "On alloys and other crystals with few anions or none in our tests, it missed measured formation enthalpies by 0.05 eV per atom and volumes by 1.5% on average. Its competing phases and elements may have used any of our builds. Put on one zero, their energies agreed within 0.13 meV per atom in nine of ten, but about one magnetic run in fifty ended in another state."}, "notes": ["A learned potential took the relaxation's first steps, and DFT finished it. No distortion of lower symmetry was looked for, except any that an order of spins or orbitals brings, so the crystal may be unstable against one.", "The values with spin–orbit coupling rest on a further run, with no atom moved. All the others leave it out. In our tests on six compounds, our DFT code and VASP differed by 0.01 eV per atom on average in the coupling's effect on the formation energy.", "The hull is built from a list of measured and predicted phases of these elements, in the same method. Most of those were relaxed by a learned potential and then loosely by DFT, which in a few left the potential's cell as it was.", "In our tests the cohesive energies of 22 transition metals missed by 0.4 eV per atom on average, and a compound carries its elements' errors in proportion.", "The states at the Fermi level are averaged over about 0.1 eV.", "A label such as Au1 counts that element's sites, in the structure's order.", "The formation energy is relative to double hcp La, fcc Ag, fcc Au and diamond Si.", "Our list of phases has no other structure of this formula, so none was compared."], "structure": {"cell": {"a": 4.422, "c": 10.411}, "sites": [["La", "2g", 0, 0.5, 0.2557], ["Ag", "1a", 0, 0, 0], ["Au", "1c", 0.5, 0.5, 0.5], ["Au", "1d", 0, 0, 0.5], ["Au", "2g", 0, 0.5, 0.8601], ["Si", "1b", 0.5, 0.5, 0], ["Si", "2g", 0, 0.5, 0.6284]], "relaxed_in": "r²SCAN", "before_relaxation": {"source": "a calculated one from the Alexandria database", "space_group": "P-4m2", "cell": {"a": 4.43, "c": 10.547}, "sites": [["La", "2g", 0, 0.5, 0.2545], ["Ag", "1a", 0, 0, 0], ["Au", "1c", 0.5, 0.5, 0.5], ["Au", "1d", 0, 0, 0.5], ["Au", "2g", 0, 0.5, 0.8572], ["Si", "1b", 0.5, 0.5, 0], ["Si", "2g", 0, 0.5, 0.6277]]}}, "values": {"formation_energy_eV_per_atom": -0.616, "energy_above_hull_meV_per_atom": 48, "cohesive_energy_eV_per_atom": 4.46, "band_gap_eV": 0.0, "states_at_fermi_level_per_eV_per_atom": 0.47, "unenhanced_sommerfeld_coefficient_mJ_per_K2_per_mol_of_atoms": 1.11, "density_g_per_cm3": 10.26, "volume_Å3_per_atom": 20.36, "magnetic_order": "none", "formation_energy_with_spin_orbit_eV_per_atom": -0.643, "band_gap_with_spin_orbit_eV": 0.0, "states_at_fermi_level_with_spin_orbit_per_eV_per_atom": 0.47, "dimensions_of_bonding": 3, "is_polar": false, "nearest_neighbours_Å": {"Au–Si": 2.41, "Ag–Au": 2.65, "La–Si": 3.35}, "neighbours": {"La": "6 Si (4 at 3.35 and 2 at 3.46 Å), 8 Au (4 at 3.35 and 4 at 3.37 Å) and 2 Ag at 3.46 Å [1 more Si at 3.88 Å]", "Ag": "4 Au at 2.65 Å, 4 Si at 3.13 Å and 4 La at 3.46 Å [distorted cuboctahedron]", "Au1 and Au2": "4 Si at 2.58 Å, 4 Au at 3.13 Å and 4 La at 3.37 Å", "Au3": "3 Si (1 at 2.41 and 2 at 2.65 Å), 2 Ag at 2.65 Å and 4 La at 3.35 Å", "Si1": "4 Au at 2.65 Å, 4 Ag at 3.13 Å and 4 La at 3.46 Å [distorted cuboctahedron]", "Si2": "5 Au (1 at 2.41 and 4 at 2.58 Å) and 4 La at 3.35 Å [1 more La at 3.88 Å]"}, "lowest_mixture_of_other_formulas": [{"formula": "LaAu2Si2", "space_group": "I4/mmm", "share_of_atoms": 0.49, "formation_energy_eV_per_atom": -0.693, "structure_is_from": "the Materials Project"}, {"formula": "La3Au4Si4", "space_group": "Immm", "share_of_atoms": 0.286, "formation_energy_eV_per_atom": -0.846, "structure_is_from": "OQMD"}, {"formula": "Ag8Au", "space_group": "I4/mmm", "share_of_atoms": 0.113, "formation_energy_eV_per_atom": -0.03, "structure_is_from": "Alexandria"}, {"formula": "La14Au51", "space_group": "P-6", "share_of_atoms": 0.112, "formation_energy_eV_per_atom": -0.712, "structure_is_from": "the Materials Project"}], "energy_above_that_mixture_meV_per_atom": 48}, "notes_on_the_results": {"notes": ["No lower state came from starting with parallel or opposed spins."]}, "run_times": {"relaxation_and_ground_state": ["The learned potential PET-MAD, first guess at the structure, which DFT may not use (10 atoms): 14 s on 4 vCPUs (AMD EPYC).", "Our DFT code, r²SCAN single point, 8 runs (10 atoms): from 14 s (64 k-points, spin-polarised) to 33 s (432 k-points) on 4 vCPUs, summing to 3.2 min.", "Our DFT code, r²SCAN single point, 4 runs (20 atoms, spin-polarised, light settings): from 22 s to 25 s (both of those: 96 k-points) on 16 vCPUs (AMD EPYC), summing to 92 s.", "Our DFT code, r²SCAN relaxation (10 atoms, 196 k-points, 6 steps): 11 s on 16 vCPUs (AMD EPYC).", "Our DFT code, r²SCAN single point with band energies (10 atoms, 256 k-points, bands at 121 k-points): 12 s on 16 vCPUs (AMD EPYC).", "Our DFT code, r²SCAN single point with density of states (10 atoms, 147 k-points, 1,176-point k-mesh for the density of states): 15 s on 16 vCPUs (AMD EPYC).", "Our DFT code, r²SCAN+SOC single point with density of states (10 atoms, 147 k-points, 1,176-point k-mesh for the density of states): 30 s on 16 vCPUs (AMD EPYC).", "Together these used 56 vCPU-minutes."]}}